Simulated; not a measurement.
{"formula": "Rb2Pa2PuTe6", "space_group": "C2/m", "property": "orbital make-up of the electronic states", "method": {"name": "r²SCAN+rVV10, with Löwdin's projections of the states", "program": "our DFT code", "known_error": "In our tests on 61 crystals, our DFT code and VASP agreed within 0.05 eV on a centre and 1 point on a share nine times in ten, but another choice of orbitals often changes a share by 10 to 60% of itself, and typically moves a centre by 0.1 eV, or by 0.3 for an early metal's d and 0.7 for a metal's p."}, "notes": ["Our DFT code projects the states on free atoms' orbitals, made orthogonal by Löwdin's method, and our own script averages over energy, so counts and shares are approximate.", "A shell's centre is the mean energy of the middle 80% of its filled states, over all its element's atoms, and its marks are the means around their 10% and 90% points. Its count includes its share of the bonds, so a formally empty shell has one too.", "Energies are from the Fermi level, and states are counted down to −12 eV, or −17 for Rb 4p, Pa 6d, Pu 6d, Te 5s and Te 5p. A shell may have gaps between its marks, so its centre is a mean and needn't be a level. Weight in a distant band can pull a mark far out, and the centre too.", "In reality the 5f states of Pa and Pu are much changed by spin–orbit coupling and by correlation, which are left out, so their figures are only a rough guide.", "Densities of states are of both spins, and are converged to about 5%, except beside narrow peaks and in dips. Those at the Fermi level are averaged over about 0.1 eV, so beside a steep edge they take in its tail.", "The empty d shell of Rb isn't projected on, though those of Ca, Sr and Ba are. So the other atoms' figures take in part of that weight, and can read up to about a fifth higher than they would beside one of those three.", "The rest of the states lies in shells that aren't named, such as most elements' outer s, or in no orbital, as between the atoms. Most metals' empty p shells aren't projected on, so their neighbours' counts and shares take in part of that weight.", "The d shells of Pa and Pu are wide enough to take in part of the neighbours' states, so their weight in the filled states and at the Fermi level can be too high.", "These states are calculated without spin–orbit coupling, which would split Rb 4p and Te 5p.", "The remaining notes are on the crystal's structure and ground state.", "Few compounds of Pa have been made, so a missing competing phase is likelier than usual.", "A partly filled 5f shell has several states in r²SCAN, and a calculation can end in one that is up to 0.1 eV per atom above the lowest, with another gap and another ranking of the magnetic orders. In our tests, r²SCAN's volumes for metals with moments on uranium, plutonium or americium ran from 6% too small to 15% too large.", "DFT can miss strong correlation in the 5f bands of protactinium and plutonium, so the real states at the Fermi level may be quite different.", "r²SCAN+rVV10 can give a metal moments that are too large, or that the real one lacks, and can choose the wrong order."], "caution": "The crystal's structure or ground state is in some doubt; see the notes after the results.", "structure": {"cell": {"a": 7.81, "b": 13.554, "c": 8.948, "beta": 106.62}, "sites": [["Rb", "4g", 0, 0.1637, 0], ["Pa", "4h", 0, 0.3322, 0.5], ["Pu", "2c", 0, 0, 0.5], ["Te", "4i", 0.2778, 0, 0.2958], ["Te", "8j", 0.2387, 0.1695, 0.7048]], "relaxed_in": "r²SCAN+rVV10", "starting_structure": "a calculated one from the Alexandria database"}, "values": {"filled_shells": {"Rb 4p": {"electrons_per_atom": 6.0, "centre_eV": -12.51, "lower_mark_eV": -12.6, "upper_mark_eV": -12.1}, "Pa 6d": {"electrons_per_atom": 2.4, "centre_eV": null, "lower_mark_eV": null, "upper_mark_eV": -2.4}, "Pa 5f": {"electrons_per_atom": 1.8, "centre_eV": -1.11, "lower_mark_eV": -2.9, "upper_mark_eV": -0.3}, "Pu 6d": {"electrons_per_atom": 1.8, "centre_eV": null, "lower_mark_eV": null, "upper_mark_eV": -2.5}, "Pu 5f": {"electrons_per_atom": 5.6, "centre_eV": -0.79, "lower_mark_eV": -1.6, "upper_mark_eV": -0.2}, "Te 5s": {"electrons_per_atom": 1.7, "centre_eV": -11.38, "lower_mark_eV": -12.0, "upper_mark_eV": -10.6}, "Te 5p": {"electrons_per_atom": 4.5, "centre_eV": -3.02, "lower_mark_eV": -4.1, "upper_mark_eV": -2.2}}, "states_at_the_fermi_level_per_eV_per_atom": 0.52, "mean_states_per_eV_per_atom_in_ranges_from_the_fermi_level": {"−1.5 to 0 eV": 0.48, "−0.3 to 0 eV": 0.3, "0 to 0.3 eV": 0.67, "0 to 1.5 eV": 1.68}, "shares_at_the_fermi_level_percent": {"Pa 5f": 43, "Pu 5f": 41, "Pa 6d": 9, "Pu 6d": 2, "Te 5p": 2, "the rest": 2}, "states_at_the_fermi_level_per_eV_per_atom_of_its_element": {"Pa 6d": 0.26, "Pa 5f": 1.23, "Pu 6d": 0.14, "Pu 5f": 2.34, "Te 5s": 0.002, "Te 5p": 0.02}}, "ground_state": {"method": "r²SCAN+rVV10", "program": "our DFT code", "energy_above_hull_meV_per_atom": 19, "magnetic_order": "ferromagnetic", "kind_of_order_is_decided_in_this_method": false}, "notes_on_the_results": {"notes": ["Part of Pa 6d lies far down, among the s bands, which pull its lower mark down to −11.1 eV, and can pull its centre too, which comes out at −4.14 eV, so neither is given as a value.", "Part of Pu 6d lies far down, among the s bands, which pull its lower mark down to −11.4 eV, and can pull its centre too, which comes out at −4.47 eV, so neither is given as a value.", "Within 1.5 eV of the Fermi level the density of states, per eV and atom and averaged over about 0.1 eV, is highest (3.62) at +1.15 eV. It stays above half of that from +0.93 to +1.43 eV. Unaveraged, it is under 0.002, as in a gap or a very light band, from about −1.77 to −1.17 eV.", "The remaining notes are on the crystal's structure and ground state.", "The ground state's moments on protactinium and plutonium are the spins alone, without the orbital moments that spin–orbit coupling brings. The real moments on protactinium and plutonium, and their order, may be quite different, and in many such metals they vanish.", "The magnetic order is undecided, since an order that lay near or below parallel spins in rougher runs has no final run on this structure.", "Relaxing the crystal in its magnetic order failed or led to another order, so its structure is not its own minimum.", "A distortion to a lower symmetry shifts atoms by up to 0.02 Å, which is averaged out in the structure that is given.", "Spin–orbit coupling takes the ground state's density of states at the Fermi level from 0.52 to 0.98 per eV per atom. So large a change may come from a sharp peak, and is then unreliable."]}, "run_times": {"this_property": ["Our DFT code, r²SCAN+rVV10 single point with density of states, with its SCF unconverged (22 atoms, 60 k-points, 360-point k-mesh for the density of states, spin-polarised): 21 min on 16 vCPUs (Intel Xeon).", "Our DFT code, r²SCAN+rVV10 single point with density of states (22 atoms, 60 k-points, 360-point k-mesh for the density of states, spin-polarised): 68 min on 32 vCPUs (Intel Xeon).", "Together these used 42 vCPU-hours."]}}